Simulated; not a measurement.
{"formula": "Tl3PuBr6", "space_group": "P2_1/c", "property": "magnetic ordering temperature, exchange couplings and magnons", "method": {"name": "r²SCAN+U (U = 1 eV on Pu) fit to collinear orders' energies, with a classical Monte Carlo", "program": "The DFT code and UppASD 6.0.2", "known_error": "Our tests had too few crystals with such spins to give its error."}, "notes": ["These values belong to the calculated collinear order, which may well not be the real one, and another order would have others.", "The couplings are from the energies of collinear orders, with the relaxed crystal held. 13 runs were made, in cells of up to 40 atoms. The k-meshes have 8 to 12 points.", "The remaining notes are on the crystal's structure and ground state.", "With spin–orbit coupling a gap in r²SCAN+U is usually too narrow, so it needn't be nearer the real one than the gap without.", "r²SCAN+U can choose the wrong magnetic order, or give one to a crystal that really has none."], "caution": "Some of these results are doubtful; see the notes after them.", "values": {"curie_temperature_K": null}, "structure": {"cell": {"a": 7.689, "b": 8.678, "c": 13.004, "beta": 121.04}, "sites": [["Tl", "2a", 0, 0, 0], ["Tl", "4e", 0.1963, 0.091, 0.7358], ["Pu", "2d", 0.5, 0, 0.5], ["Br", "4e", 0.1393, 0.1637, 0.4511], ["Br", "4e", 0.2658, 0.7168, 0.4192], ["Br", "4e", 0.415, 0.0653, 0.2615]], "relaxed_in": "r²SCAN+U (U = 1 eV on Pu)", "starting_structure": "a calculated one from the Alexandria database"}, "ground_state": {"method": "r²SCAN+U", "program": "dft", "energy_above_hull_meV_per_atom": 22, "magnetic_order": "ferromagnetic", "kind_of_order_is_decided_in_this_method": false}, "notes_on_the_results": {"notes": ["The fit is too poor for any of the figures below to be given as a value. Such a misfit comes from couplings of more than two spins, from orbitals that are filled differently in different orders, or from longer couplings than could be fitted.", "They are fitted to E = −Σ J e·e over pairs of unit vectors, so a positive J favours parallel spins. There are 4 couplings, out to 8.7 Å, which take in those of longer bonds. Of the couplings, 2 are too small to tell from none, and taken as none. The fit misses the energies by 0.01 meV per spin, where those energies span 0.08 meV per spin. The spins are Pu 5.0 μB, by the orders' net moments. Spin–orbit coupling is left out, and the functional describes the f moments of Pu badly, so what follows may be far from the truth.", "No coupling reaches 0.01 meV, so its spins are as good as free, and there are no values.", "The remaining notes are on the crystal's structure and ground state.", "The ground state's moments on plutonium are the spins alone, without the orbital moments that spin–orbit coupling brings. The real moments on plutonium, and their order, may be quite different, or they may vanish.", "The magnetic order is undecided, since the lowest states are too close to rank with confidence. The spins lie 7.7 Å or more apart and hardly couple, so they would be paramagnetic at all but the lowest temperatures."]}, "run_times": {"this_property": ["r²SCAN+U single point, 12 runs (spin-polarised): from 15 s (20 atoms, 12 k-points) to 2.3 min (40 atoms, 9 k-points) on 16 vCPUs, summing to 15 min.", "r²SCAN+U single point (20 atoms, 12 k-points, spin-polarised): 1.8 min on 4 vCPUs (Intel Xeon).", "Together these used 4.1 vCPU-hours."]}}